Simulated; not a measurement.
{"formula": "NiB", "space_group": "Cmcm", "property": "relaxed structure and ground state", "method": {"name": "MS2", "program": "VASP 6.6.1", "in_general": "The crystal is relaxed with density functional theory in VASP, a plane-wave PAW code, using MS2, a meta-GGA functional, with spin. DFT starts from a learned potential's guess (PET-MAD or PET-OMat) where that lies near the starting structure, and from the starting structure too where the guess goes far. A few collinear magnetic orders are tried wherever a moment survives, and the relaxation keeps the starting symmetry unless such an order lowers it. All this is at 0 K, for perfectly ordered crystals, without zero-point energy, spin–orbit coupling, a Hubbard U or long-range dispersion forces. VASP gives the energies, forces and stresses, and our own optimiser moves the atoms and the cell, with the stress corrected for the finite cutoff. In our tests, runs on one structure settled in states up to 0.17 eV per atom apart, and volumes were up to 8% too small."}, "values": {"volume_Å3_per_atom": 7.88, "density_g_per_cm3": 7.32, "formation_energy_eV_per_atom": -0.17, "band_gap_eV": 0.0, "magnetic_order": "none"}, "structure": {"cell": {"a": 2.934, "b": 7.318, "c": 2.937}, "sites": [["Ni", "4c", 0, 0.1486, 0.25], ["B", "4c", 0, 0.4338, 0.25]], "relaxed_in": "MS2", "starting_structure": "a measured one from the Crystallography Open Database", "before_relaxation": {"space_group": "Cmcm", "cell": {"a": 2.925, "b": 7.396, "c": 2.966}, "sites": [["Ni", "4c", 0, 0.146, 0.25], ["B", "4c", 0, 0.44, 0.25]]}}, "measured": ["Measured at an unlisted temperature: a = 2.925 Å, b = 7.396 Å and c = 2.966 Å (Wyckoff, Crystal Structures, volume 1, 1963; COD 9008947). The relaxed volume is 1.7% smaller. In the measured cell, the relaxed fractional coordinates put every atom within 0.05 Å of its measured place."], "notes_on_the_results": {"notes": ["Relaxed NiB: space group Cmcm, 4 atoms in the primitive cell, 7.88 Å³ per atom, 7.32 g/cm³", "Neighbours: Ni has 7 B (1 at 2.09, 2 at 2.15 and 4 at 2.16 Å) and 6 Ni (4 at 2.55 and 2 at 2.62 Å). B has 2 B at 1.76 Å (113° apart) and 7 Ni (1 at 2.09, 2 at 2.15 and 4 at 2.16 Å).", "Formation energy: −0.170 eV per atom, from ferromagnetic fcc Ni (space group Fm-3m) and α-rhombohedral B (space group R-3m).", "Magnetism: no moments. No lower state came from starting with parallel spins.", "Band gap (MS2): none, so it is a metal. The density of states at the Fermi level, averaged over about 0.1 eV, is 0.26 per eV per atom."]}, "run_times": {"this_calculation": ["VASP, MS2 single point, 4 runs (4 atoms, light settings): from 41 s (864 k-points) to 3.8 min (864 k-points, spin-polarised) on 4 vCPUs, summing to 7.5 min.", "The learned potential PET-OMat, finite-difference Hessian to precondition DFT's relaxation, 2 runs (4 atoms): 7 to 11 s each on 4 vCPUs (AMD EPYC).", "VASP, MS2 relaxation (4 atoms, 560 k-points, 4 steps): 8.0 min on 4 vCPUs (AMD EPYC).", "VASP, MS2 relaxation (4 atoms, 3,600 k-points, 4 steps): 6.8 min on 16 vCPUs (AMD EPYC).", "VASP, MS2 single point with band energies (4 atoms, 1,440 k-points, bands at 518 k-points): 2.6 min on 16 vCPUs (AMD EPYC).", "Together these used 3.6 vCPU-hours."]}}